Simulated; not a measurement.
{"formula": "Bi4Si3O12", "space_group": "I-43d", "property": "the elastic constants, and the bulk, shear and Young's moduli, in a hybrid", "method": {"name": "small strains in a hybrid, starting from the crystal as relaxed in PBE0", "program": "dft", "run_in": "PBE0", "as_run": ["The DFT code strained the relaxed crystal in PBE0. Its stresses are corrected for a coarse k-mesh by runs of r²SCAN."], "in_general": "The crystal is strained slightly along each independent direction, in the hybrid that relaxed it and its own magnetic order. Each cell's atoms are relaxed on a coarse k-mesh, and r²SCAN's change of stress on a fine one corrects for that, except in a magnetic or correlated insulator, or where a strain nearly closes r²SCAN's gap. The moduli are Hill's means at 0 K. The DFT code relaxes the crystal and each strained cell's atoms, and gives the stresses. Our own scripts combine them and fit the constants."}, "notes": ["The DFT code strained the relaxed crystal in PBE0. Its stresses are corrected for a coarse k-mesh by runs of r²SCAN."], "structure": {"cell": {"a": 10.352}, "sites": [["Bi", "16c", 0.0868, 0.0868, 0.0868], ["Si", "12a", 0.375, 0, 0.25], ["O", "48e", 0.0381, 0.1169, 0.69]], "relaxed_in": "PBE0", "starting_structure": "a measured one from the Crystallography Open Database"}, "values": {"bulk_modulus_in_GPa": 57, "shear_modulus_in_GPa": 54, "Young's_modulus_in_GPa": 123}, "notes_on_the_results": {"notes": ["Elastic constants in GPa (atoms relaxed under strains of about 1%): C₁₁ = 131, C₁₂ = 19.8, C₄₄ = 53.1.", "A polycrystal, by Hill's mean: bulk modulus 57.0 GPa, shear modulus 54.2 GPa, Young's modulus 123 GPa, Poisson's ratio 0.14.", "Held at the hybrid's lattice and not its own, and with its atoms relaxed, r²SCAN gives a bulk modulus of 59.8 GPa and a shear modulus of 54.1 GPa."]}, "run_times": {"this_calculation": ["r²SCAN relaxation in a fixed cell for the elastic constants, 3 runs (38 atoms, 32 k-points): from 33 s (5 steps) to 1.7 min (6 steps) on 16 vCPUs, summing to 3.1 min.", "PBE0 relaxation in a fixed cell for the elastic constants, 2 runs (38 atoms, 2×2×2 k-mesh, 3 steps): 37 to 38 s each on 16 vCPUs (AMD EPYC).", "r²SCAN single point for the elastic constants, 4 runs (38 atoms): from 21 s (2×2×2 k-mesh) to 62 s (32 k-points) on 4 vCPUs (Intel Xeon), summing to 2.8 min.", "Together these used 81 vCPU-minutes."]}}